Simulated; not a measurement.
{"formula": "YInTeS", "space_group": "R3m", "property": "dielectric response", "method": {"name": "r²SCAN perturbation theory for the field, and r²SCAN+rVV10 finite displacements for the vibrations, at 0 K", "program": "dft", "known_error": "In our tests against measurements, in r²SCAN, electronic permittivities of main-group and closed-shell compounds were typically 4% too high (65 crystals), and static ones from 20 to 40 were 16% off (20, mostly measured at room temperature)."}, "notes": ["In our tests on crystals that have gaps under 1.5 eV and no Pb or Bi, the electronic permittivity was up to 40% off.", "The indices and the reflectance, at normal incidence, hold well below the gap and above the vibrations, and the polarisability is by Clausius and Mossotti's relation. A single permittivity is a mean over directions, and the single index and the reflectance follow from the mean electronic permittivity. The principal indices are listed lowest first, and the birefringence is their spread.", "Tensors have x along a and y in the plane of a and b, and a Born tensor is that of the atom at its site's listed position, with a row for each direction of the field.", "The listed frequencies are harmonic, at Γ and transverse, with each degenerate set given once. Stability away from Γ wasn't calculated.", "The static permittivity is for a cell that keeps its shape, so it leaves out any part from a piezoelectric strain.", "The values leave out spin–orbit coupling.", "The remaining notes are on the crystal's structure and ground state.", "Without spin–orbit coupling, a narrow gap in r²SCAN+rVV10 of a compound of Sb, Te, Hg or Tl can be too wide as well as too narrow."], "values": {"static_permittivity": 21.7, "electronic_permittivity": 9.31, "ionic_permittivity": 12.4, "refractive_index": 3.05, "principal_refractive_indices": [2.976, 2.976, 3.198], "birefringence": 0.222, "reflectance_below_the_gap": 0.256, "electronic_polarisability_Å3_per_formula_unit": 20.9, "static_permittivity_tensor": [[20.2, 0, 0], [0, 20.2, 0], [0, 0, 24.7]], "electronic_permittivity_tensor": [[8.86, 0, 0], [0, 8.86, 0], [0, 0, 10.2]], "born_charges_e": [{"site": "Y", "mean": 4.28, "tensor": [[4.3, 0, 0], [0, 4.3, 0], [0, 0, 4.26]]}, {"site": "In", "mean": 2.11, "tensor": [[1.96, 0, 0], [0, 1.96, 0], [0, 0, 2.41]]}, {"site": "Te", "mean": -3.01, "tensor": [[-2.96, 0, 0], [0, -2.96, 0], [0, 0, -3.12]]}, {"site": "S", "mean": -3.38, "tensor": [[-3.3, 0, 0], [0, -3.3, 0], [0, 0, -3.55]]}], "infrared_active_frequencies_cm-1": [57, 96, 102, 146, 216, 231], "permittivity_that_each_adds": [1.92, 3.02, 2.94, 0.47, 1.33, 2.66], "other_optical_frequencies_cm-1": [], "highest_polar_longitudinal_frequency_cm-1": 283}, "structure": {"cell": {"a": 4.193, "c": 23.434}, "sites": [["Y", "3a", 0, 0, 0], ["In", "3a", 0, 0, 0.1602], ["Te", "3a", 0, 0, 0.5811], ["S", "3a", 0, 0, 0.3842]], "relaxed_in": "r²SCAN+rVV10", "starting_structure": "a calculated one from the Alexandria database"}, "ground_state": {"method": "r²SCAN+rVV10", "program": "dft", "energy_above_hull_meV_per_atom": 113, "magnetic_order": "none"}, "notes_on_the_results": {"notes": ["Of the 12.4 that the ions add to the mean permittivity, 3.02 comes from the vibration at 96 cm⁻¹ (kinetic energy 65% In, 21% Te and 11% S), 2.94 from that at 102 cm⁻¹ (59% Te and 31% Y) and 2.66 from that at 231 cm⁻¹ (77% S and 22% Y). The lowest vibration that adds 0.1 or more is at 57 cm⁻¹ (65% In and 22% Y), and adds 1.92. The polar vibrations' mean frequency, weighted by what each adds and taken over inverse squares, is 97 cm⁻¹.", "The lowest optical vibration's kinetic energy is 65% In and 22% Y, and the highest one's 77% S and 22% Y."]}, "run_times": {"this_property": ["r²SCAN+rVV10 finite-difference Γ-point phonons with their ground state (4 atoms, 196 k-points): 19 s on 16 vCPUs (Intel Xeon).", "r²SCAN DFPT permittivity and Born charges with their ground state (4 atoms, 196 k-points, further k-points of its own for the field's response): 49 s on 4 vCPUs (Intel Xeon).", "Together these used 8.3 vCPU-minutes."]}}